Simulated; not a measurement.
{"fragment": "SiH3", "formula": "SiH3", "covered_by": "Si*, 15 in the cell, or 12.8 a nm²", "face": "CoSi(100)", "about": "Part of a network of reactions for the thermal atomic layer deposition of CoSi on itself. The slab was cut from the crystal at rev-vdW-DF2's lattice (a = 4.419 Å), and is 7.5 Å thick, with its lowest 50% of atoms held and Co and Si outermost. In rev-vdW-DF2 it had the lowest surface energy, by only 1 to 3%, of 29 endings of 6 low-index faces that aren't polar, each in its smallest cell, at chemical potentials midway between those of the film's equilibria with its two neighbouring solids. In rev-vdW-DF2's tests of this slab with Cl, CO and an adatom, a finer k-mesh than the energies' moved an energy of adsorption by up to 0.008 eV (0.5%), a wider cell (where the site was the same) by 0.005 eV (0.3%), and more held layers by 0.01 eV (0.7%), where the percentages are of those energies' mean size. The clean slab has no moment in rev-vdW-DF2, but r²SCAN+rVV10 has a magnetic state that is 20 meV an atom lower, which isn't used.", "method": "Plane-wave PAW DFT in our DFT code. rev-vdW-DF2 made the structures and vibrations, from starts that learned potentials proposed, and r²SCAN+rVV10, optB88-vdW and RPBE are single points on those structures. optB88-vdW is close kin to rev-vdW-DF2, so their agreement shows little. RPBE has no dispersion, so it binds large fragments too weakly, to the slab and to each other. A star marks what is adsorbed. Energies are electronic, with no zero-point energy unless they say so. PET-MAD ran with D3 dispersion. The slab is Co48Si48, with its lowest 48 atoms held, in a cell of 1.17 nm² by 25 Å, with a dipole correction. Its k-mesh is 2×2 shifted for structures and 3×3 for energies, which are extrapolated from a Gaussian smearing of 0.2 eV. Each energy had a search for lower electronic states. rev-vdW-DF2's also tested for a magnet, and the other methods have spin only where it found one. In a bond or a structure the slab's atoms are marked (s) and the layer's (l), and z is from the slab's highest atom under the layer alone. Atoms count as bonded within 1.22 times the sum of their covalent radii plus 0.1 Å, and hollows of different stacking aren't told apart. Wavenumbers are with the slab held still, so by the reduced mass the stretch of a bond to one of its atoms is too low, by up to about half where that atom is much the lighter. The layer is held still too, so the stretch of a heavy atom's bond to one of its light atoms can be several times too low. The layer serves as the surface. Its atoms stay near their places in the lowest arrangement found in which all touch the slab, and none of the slab's moves by over about 1.8 Å. Each energy is taken against that layer alone. Whatever the equation names is added to the whole layer. Whether such a layer would form, or last at a process's temperature, isn't tested here.", "the_layer_alone_in_rev-vdW-DF2": {"copies_by_their_bonds": {"Si to 1 Co and 1 Si": 6, "Si to 1 Co": 6, "Si to 1 Co and 2 Si": 3}, "contacts_of_bonding_length_between_copies": {"Si–Si": 21}}, "known_errors": ["Against 9 binding energies of H, O and small molecules on Ru, Rh and Ir, derived from measurements, the mean absolute error was 0.33 eV (29% of the mean size) in rev-vdW-DF2, 0.49 (43%) in r²SCAN+rVV10, 0.33 (29%) in optB88-vdW and 0.29 (25%) in RPBE. In rev-vdW-DF2, all of them were too strong. RPBE's error is mostly that of NH₃ and two alkanes, which it binds too weakly or not at all. In rev-vdW-DF2, 7 differences between them of over 0.2 eV (0.61 on average) were 25% off, and 100% had the right sign. So rev-vdW-DF2 missed our pass mark (0.2 eV and 25%, with differences under 50% off and 85% right in sign). Trends between faces are barely tested. No measured case had a halogen, a precursor or a large ligand, or was on Mo or a compound.", "That check is of clean faces. Among spectators only two values were checked, water's binding among O on Ru and CO's barrier to burning among O on Rh (with 0.44 of a layer, against the measured 0.5), and the mean absolute error was 0.18 eV (20% of the mean size) in rev-vdW-DF2, 0.33 (37%) in r²SCAN+rVV10, 0.18 (21%) in optB88-vdW and 0.27 (30%) in RPBE. These are too few for a pass.", "A lower arrangement may exist. A fragment that is no step's reactant has seldom had such a start.", "Of 161 random states and tops on covered faces, a search twice as long from another seed found one lower by over 0.1 eV for 29 (18%), by 1.12 eV at most, and only a higher one for 25. It found one for 1 of the 2 that had none.", "In 14 random cases with no spin in the narrower cells, VASP's r²SCAN+rVV10 gave the saddles' heights over their two ends within 0.008 eV of this program's on average (1.0% of their mean size), and 0.04 eV at worst."], "search": "The learned potential PET-MAD relaxed 32 starts, and then 16 changes to the lowest. Another learned potential relaxed the lowest again, with more starts. DFT relaxed 3 of the proposed structures.", "reaction": "SiH4(g) → SiH3* + 0.5 H2(g)", "its_energy_eV": {"covered": {"rev-vdW-DF2": -0.51, "r²SCAN+rVV10": -0.52, "optB88-vdW": -0.52, "RPBE": -0.24, "range": "0.28 eV, 63% of their mean size (0.01 eV without RPBE)", "signs": "agree"}, "clean": {"rev-vdW-DF2": -1.21, "r²SCAN+rVV10": -1.45, "optB88-vdW": -1.03, "RPBE": -0.65}}, "rise_from_the_clean_face_eV": {"rev-vdW-DF2": 0.7, "r²SCAN+rVV10": 0.93, "optB88-vdW": 0.5, "RPBE": 0.41, "range": "0.52 eV, 82% of their mean size (0.43 eV without RPBE)", "signs": "agree"}, "in_rev-vdW-DF2": {"bonded": "Si to 1 Si", "bonded_on_the_clean_face": "Si to 2 Co and 2 Si; H to 1 Co", "bonds_to_the_slab_Å": {"Si1–Si(l)": [2.35]}, "own_bonds_Å": {"Si1–H2": 1.5, "Si1–H3": 1.5, "Si1–H4": 1.5}, "bader_charge_e": 0.04, "bader_charges_e": {"Si1": 1.98, "H2": -0.65, "H3": -0.65, "H4": -0.65}, "work_function_eV": {"the_layer_alone": 4.51, "with_it": 4.54}, "wavenumbers_cm-1": "55 63 143 280 476 493 832 898 909 2121 2133 2144", "structure_Å": "Si1 0.00 0.00 4.45; H2 1.43 0.11 4.89; H3 -0.87 0.74 5.41; H4 -0.40 -1.44 4.45; Si(l) -0.25 0.83 2.26"}, "run_times": ["a search for a fragment's layers with the learned potential PET-MAD (120 atoms): 4,148 s on 16 vCPUs (AMD EPYC).", "anneals by molecular dynamics, and relaxations with a learned potential, and not DFT (111 atoms): 168 s on one shared H100.", "relaxations with a learned potential, and not DFT, 2 runs (111 to 115 atoms): 1 to 12 s each on one shared H100.", "rev-vdW-DF2 relaxation of a slab in our DFT code, 7 runs (111 to 115 atoms): 58 to 197 s each on 16 vCPUs (AMD EPYC).", "rev-vdW-DF2 single point on a slab in our DFT code, with a search for lower electronic states, 4 runs (111 to 115 atoms): 29 to 859 s each on 16 vCPUs (AMD EPYC, Intel Xeon).", "a search for a fragment's poses with the learned potential PET-MAD (115 atoms): 131 s on 16 vCPUs (Intel Xeon).", "r²SCAN+rVV10 single point on a slab in our DFT code, with a search for lower electronic states, 2 runs (111 to 115 atoms): 307 to 332 s each on 16 vCPUs (AMD EPYC, Intel Xeon).", "optB88-vdW single point on a slab in our DFT code, with a search for lower electronic states, 2 runs (111 to 115 atoms): 55 to 195 s each on 16 vCPUs (AMD EPYC, Intel Xeon).", "RPBE single point on a slab in our DFT code, with a search for lower electronic states, 2 runs (111 to 115 atoms): 44 to 119 s each on 16 vCPUs (AMD EPYC, Intel Xeon).", "rev-vdW-DF2 force constants of an adsorbate by finite differences in our DFT code (115 atoms): 346 s on 16 vCPUs (AMD EPYC)."]}